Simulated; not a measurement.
{"formula": "CoGa2TiO6", "space_group": "R3", "property": "refractive index and optical absorption", "method": {"name": "r²SCAN+U by independent particles, moved to HSE06's gap, without excitons, local fields, phonons or spin–orbit coupling", "program": "dft", "known_error": "We have no test on magnets, and in our tests on 54 other crystals with direct gaps over 1.2 eV, it missed the refractive index measured below the gap by 3% on average."}, "notes": ["In a magnet one shift for all transitions is crude, and those within an ion's own shell, which colour many such crystals, are missing.", "The onsets share the error of HSE06's gap. In our tests on 44 magnetic insulators of 3d metals, HSE06 missed the measured gap, mostly an edge of absorption, by 0.7 eV on average, and was usually too wide.", "The remaining notes are on the crystal's structure and ground state.", "In our tests on oxides, the gap in r²SCAN with a U missed measured ones by 0.5 eV on average, and was about as often too wide as too narrow.", "r²SCAN+U can choose the wrong magnetic order, or give one to a crystal that really has none."], "structure": {"cell": {"a": 5.047, "c": 13.611}, "sites": [["Co", "3a", 0, 0, 0], ["Ga", "3a", 0, 0, 0.2161], ["Ga", "3a", 0, 0, 0.7122], ["Ti", "3a", 0, 0, 0.5042], ["O", "9b", -0.0004, 0.3151, 0.1124], ["O", "9b", 0.049, 0.6857, 0.2751]], "relaxed_in": "r²SCAN+U (U = 2.3 eV on Co and 1.4 eV on Ti)", "starting_structure": "a calculated one from the Alexandria database"}, "values": {"refractive_index_at_long_wavelengths": 2.13, "electronic_permittivity": 4.53, "refractive_index_at_589_nm": 2.19, "refractive_index_at_589_nm_by_polarisation": {"across c": 2.22, "along c": 2.15}, "birefringence_at_long_wavelengths": 0.061, "birefringence_at_589_nm": 0.067, "abbe_number": 23, "onset_of_direct_absorption_at_1_per_μm_eV": 3.86, "onset_above_band_gap_eV": 0.07, "onset_of_direct_absorption_at_10_per_μm_eV": 4.12, "direct_absorption_at_589_nm_per_μm": 0, "efficiency_of_an_ideal_solar_cell_0.5_μm_thick_by_direct_absorption_percent": 0.2}, "ground_state": {"method": "r²SCAN+U", "program": "dft", "energy_above_hull_meV_per_atom": 63, "magnetic_order": "antiferromagnetic"}, "notes_on_the_results": {"notes": ["Every transition is moved up by 0.85 eV, which makes the least direct gap 3.80 eV, as in HSE06. That is also its band gap, to within 0.02 eV.", "The transition across r²SCAN+U's least direct gap is weak: its Kane energy 2|p|²/m is 0.02 eV, as a mean over polarisations (0.02 across c and 0.01 along c). No transition at that point up to 3.0 eV higher has a mean Kane energy of 1 eV.", "The polarisations' onsets lie close together: their spread, from where one reaches 1 per μm to where all do, is 0.07 eV.", "Up to 11 eV, the mean ε₂, smoothed by 0.1 eV, has peaks of 3.0 at 4.4 eV and 6.2 at 7.8 eV."]}, "run_times": {"this_property": ["HSE06 single point with band energies (20 atoms, 32 k-points, bands at 2 k-points, spin-polarised): 52 s on 16 vCPUs (AMD EPYC).", "r²SCAN+U single point with independent-particle optics (20 atoms, 256 k-points, 160 bands, k·p interpolation between the k-points, spin-polarised): 72 s on 16 vCPUs (AMD EPYC).", "r²SCAN+U single point with independent-particle optics (20 atoms, 256 k-points, 1 k-point for the optics, 49 empty bands, spin-polarised): 38 s on 16 vCPUs (AMD EPYC).", "Together these used 43 vCPU-minutes."]}}